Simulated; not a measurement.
{"formula": "Sr3Os2O10", "space_group": "C2/m", "property": "Mössbauer parameters", "of": {"nucleus": "189Os"}, "method": {"name": "r²SCAN", "program": "dft", "known_error": "These runs use's own PAW data, which differ from the ground state's."}, "notes": ["The parameters are for atoms at rest. Velocities are for the γ ray of 36.2 keV. The coupling is eQVzz, for the ground level's tabulated quadrupole moment Q of +860 mb (Stone, IAEA, INDC(NDS)-0833, 2021).", "The isomer shift is against a source of ¹⁸⁹Ir, from the density at the nucleus by a straight line that is fitted to the measured shifts of 5 sites. So few sites, none of them in an alloy, make the known error itself unsure, and three of them are complex ions, which we calculated in salts of our own choice. We haven't compared this nucleus's calculated couplings with measured ones.", "Spin–orbit coupling is left out, which can move the gradients at and beside Os. In our tests it moved some heavy elements' by next to nothing, and Bi's in Bi₂Se₃ by over half."], "structure": {"cell": {"a": 8.076, "b": 7.977, "c": 7.11, "beta": 115.01}, "sites": [["Sr", "2a", 0, 0, 0], ["Sr", "4h", 0, 0.2592, 0.5], ["Os", "4i", 0.3545, 0, 0.812], ["O", "4i", 0.1054, 0, 0.7203], ["O", "4i", 0.3147, 0, 0.528], ["O", "4i", 0.3619, 0, 0.09], ["O", "8j", 0.1189, 0.2769, 0.1949]], "relaxed_in": "r²SCAN", "starting_structure": "a guess, made by putting other elements into another crystal's structure, and relaxing or resizing it with learned potentials"}, "values": {"sites": {"Os": {"isomer_shift_mm_per_s": -2.03, "quadrupole_coupling_mm_per_s": 12.89, "Vzz_1e21_V_per_m2": 18.1, "asymmetry": 0.68, "Vzz_axis": "towards a neighbouring O"}}}, "ground_state": {"method": "r²SCAN", "program": "dft", "energy_above_hull_meV_per_atom": 0, "magnetic_order": "none"}, "notes_on_the_results": {"notes": ["By Löwdin's projections in the DFT code, Os's d orbitals hold 5.53 electrons, and dxy + dx²−y² − (dxz + dyz)/2 − dz² is −0.18, with z along the axis of Vzz. These counts move charge from anions to cations, so they compare only between sites with like neighbours, and to about 0.03 electron. A positive imbalance makes Vzz more positive, but uneven p orbitals, which aren't counted, often outweigh it.", "The remaining notes are on the crystal's structure and ground state.", "At its size, the gap in r²SCAN is typically 20 to 40% too narrow, by our tests, and can be under half the real one."]}, "run_times": {"this_property": ["r²SCAN single point with electric field gradients (15 atoms, 192 k-points): 31 s on 4 vCPUs (Intel Xeon).", "r²SCAN single point (15 atoms, 192 k-points): 13 s on 16 vCPUs (Intel Xeon).", "Together these used 5.5 vCPU-minutes."]}}